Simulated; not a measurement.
{"formula": "CuSe", "space_group": "P6_3/mmc", "property": "relaxed structure and ground state", "method": {"name": "r²SCAN0", "program": "dft", "in_general": "The crystal is relaxed with density functional theory in a plane-wave PAW code, using r²SCAN0, a hybrid of r²SCAN with a quarter of exact exchange, with spin. DFT starts from a learned potential's guess (PET-MAD or PET-OMat) where that lies near the starting structure, and from the starting structure too where the guess goes far. A few collinear magnetic orders are tried wherever a moment survives, and the relaxation keeps the starting symmetry unless such an order lowers it. All this is at 0 K, for perfectly ordered crystals, without zero-point energy, spin–orbit coupling, a Hubbard U or long-range dispersion forces. Here r²SCAN relaxes each crystal first and searches its magnetic orders. r²SCAN0 then relaxes it again on a coarser k-mesh, and its energy is corrected to the usual mesh by the change that r²SCAN shows between the two. In HSE06, where we tested it, that leaves an error of about 2 meV per atom in an insulator, and up to 20 in a metal. Where both functionals give a crystal no moments and a gap of over 0.15 eV, and r²SCAN shows that the coarser mesh displaces its structure, that is corrected in the same way."}, "notes": ["r²SCAN0 began from r²SCAN's result, and ran on a coarser k-mesh. Its energy is corrected to the usual mesh by the change that r²SCAN shows between the two, which in a metal leaves it uncertain by 5 to 20 meV per atom."], "structure": {"cell": {"a": 3.996, "c": 17.292}, "sites": [["Cu", "2c", "1/3", "2/3", 0.25], ["Cu", "4f", "1/3", "2/3", 0.6076], ["Se", "2d", "1/3", "2/3", 0.75], ["Se", "4e", 0, 0, 0.0676]], "relaxed_in": "r²SCAN0", "starting_structure": "a calculated one from the Materials Project", "before_relaxation": {"space_group": "P6_3/mmc", "cell": {"a": 4.021, "c": 17.485}, "sites": [["Cu", "2c", "1/3", "2/3", 0.25], ["Cu", "4f", "1/3", "2/3", 0.6077], ["Se", "2d", "1/3", "2/3", 0.75], ["Se", "4e", 0, 0, 0.0695]]}}, "values": {"volume_Å3_per_atom": 19.93, "density_g_per_cm3": 5.94, "formation_energy_eV_per_atom": -0.251, "band_gap_eV": 0.0, "magnetic_order": "none"}, "notes_on_the_results": {"notes": ["Relaxed CuSe: space group P6_3/mmc, 12 atoms in the primitive cell, 19.93 Å³ per atom, 5.94 g/cm³", "Neighbours: Cu1 has 3 Se at 2.31 Å [CuSe₃ trigonal plane]. Cu2 has 4 Se (3 at 2.41 and 1 at 2.46 Å) [CuSe₄ tetrahedron]. Se1 has 5 Cu (3 at 2.31 and 2 at 2.46 Å). Se2 has 1 Se at 2.34 Å and 3 Cu at 2.41 Å. The shortest Cu–Cu distance is 3.37 Å.", "Formation energy: −0.251 eV per atom, from fcc Cu (space group Fm-3m) and trigonal Se (space group P3_121).", "Magnetism: no moments. No lower state with moments came from a search in r²SCAN, or from a start with high spins in r²SCAN0.", "r²SCAN had relaxed the crystal to 19.88 Å³ per atom.", "Band gap (r²SCAN0): none, so it is a metal."]}, "run_times": {"this_calculation": ["r²SCAN single point, 7 runs (12 atoms): from 16 s (162 k-points, light settings) to 64 s (162 k-points, spin-polarised, light settings) on 4 vCPUs (Intel Xeon), summing to 4.3 min.", "r²SCAN relaxation (12 atoms, 300 k-points, 4 steps): 37 s on 4 vCPUs (AMD EPYC 9R45).", "r²SCAN relaxation (12 atoms, 441 k-points, 4 steps): 43 s on 16 vCPUs (Intel Xeon).", "r²SCAN0 single point, 2 runs (12 atoms, 98 k-points): 1.8 to 2.1 min each on 16 vCPUs (Intel Xeon).", "r²SCAN0 single point, 2 runs (12 atoms, 98 k-points, spin-polarised): 2.5 to 4.2 min each on 32 vCPUs.", "PBEsol+U single point (12 atoms, 16 k-points, spin-polarised): 17 s on 4 vCPUs (Intel Xeon).", "r²SCAN0 relaxation (12 atoms, 98 k-points, 5 steps): 5.7 min on 16 vCPUs (AMD EPYC).", "Together these used 6.7 vCPU-hours."]}}